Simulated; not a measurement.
{"material": "amorphous SiO₂/largely crystalline HfO₂ with an oxide layer of 75% Mg and 25% Ca", "family": "dipole layers between amorphous silica and largely crystalline hafnia", "design": {"dopant": "Mg", "codopant": "Ca", "share": 25}, "added_cations_1e14_per_cm2": {"Ca": 1.81, "Mg": 5.44}, "method": "Learned potentials made this structure. NEP89 quenched the two films, and PET-MAD relaxed them, and then, with every mass set to 25 u, melted the middle of the stack at 5000 K, held it at 3200 K for 4.5 ps, cooled it to 1400 K in 9 ps and then to 100 K, and relaxed it. r²SCAN at 500 eV (PAW, Γ point, dipole correction) then relaxed it for up to 12 steps, towards 0.12 eV/Å. Atoms tagged 0 stayed where the potentials put them, and those tagged 2 moved as one body. The undoped stacks' and crystalline oxides' values were calculated beforehand in the DFT code, with the same PAW files. A threshold shift is the vacuum step of a blank, which is the same stack with a layer of HfO₂, less this stack's.", "check_against_measurements": "This method missed its check: for six elements, differences between mean shifts were 0.32 V off, where 0.25 was allowed and predicting no change gives 0.44. That supports a large change's direction, and not its size. The other quantities are unchecked. No measured shift was compared for Ca.", "limits": "There is no silicon channel, gate metal or fixed charge, and the layer was put at the interface by hand. The potentials have no explicit long-range electrostatics. PET-MAD's energies favour large dipoles more than r²SCAN's do, so it probably exaggerates differences between layers. The slab's free faces can set its gap. The melt's height is fixed by an assumed volume for each oxide, which the added thickness mostly repeats.", "note": "This is one small glass. Its step scatters from glass to glass by 0.6 to 1.2 V, depending on the layer, so only the mean of many is a prediction. A state's shares are as the DFT code divides it among the atoms, and another division would give other shares.", "zero_of_the_shifts": "The blank only adds HfO₂ to HfO₂, which should shift nothing, yet its vacuum step lies 0.26 ± 0.05 V from that of the stack with no layer, for an unknown cause. So the zero of these shifts is unsure by about that much, and those from the blank were mostly more negative than the measured ones.", "threshold_shift_of_all_cells_V": {"mean": -0.391, "standard_error": 0.074, "cells": 128, "mean_from_the_stack_with_no_layer": -0.126}, "r2SCAN": {"vacuum_step_hafnia_less_silica_eV": -0.87, "slab_gap_eV": 4.053, "highest_filled_state_shares": {"Si": 0.0, "O": 0.92, "Hf": 0.01, "Ca": 0.03, "Mg": 0.03}, "lowest_empty_state_shares": {"Si": 0.1, "O": 0.65, "Hf": 0.1, "Ca": 0.02, "Mg": 0.13}, "threshold_shift_V": -1.047, "largest_force_left_eV_per_angstrom": 0.108, "dopants": {"Ca": {"effective_coordination_number": 5.71, "oxygen_bond_angstrom": 2.368, "share_of_its_oxygens_on_Si": 0.18, "share_of_its_oxygens_on_Hf": 0.82}, "Mg": {"effective_coordination_number": 3.84, "oxygen_bond_angstrom": 1.997, "share_of_its_oxygens_on_Si": 0.5, "share_of_its_oxygens_on_Hf": 0.6}}, "Si_O_Si_bridges": 42, "oxygens_on_one_Si": 12, "O_O_bonds": 0}, "structure_from_the_learned_potentials": {"cell_angstrom": [10.5, 10.5, 28.0], "elements": "Si Si O O Si O Si O O O O O Si O O O Si O O O O Si O O Si O O O O O Si O O O O O O Si O O Si O O O Si O O O O O O Si O Si O O O Si O Si Si O Si Si Si Si Si O Si O Si O O O O Hf O Hf O O Hf O O Hf Hf Hf O Hf Hf O Hf O O O O O O O O Hf Hf O O O Hf Hf O Hf O O O O O Hf O O Hf Hf O O O Hf O O O O O Hf O O O Hf Hf O O O O Hf Hf Hf O O O O Ca Mg O O O Mg Mg Mg O Mg O Ca O O O Mg", "tags": "1110110010101001010011110011100110001110111001110010000001111010000001102221222211111211211112222121222122122211211222111121112111222122112121211111111111111111", "positions_angstrom": [[9.482, 8.589, 11.406], [0.419, 5.086, 11.105], [9.447, 7.662, 10.043], [8.092, 8.083, 7.749], [0.252, 2.947, 9.047], [8.393, 8.36, 12.557], [3.524, 4.917, 7.775], [3.116, 3.634, 6.83], [2.276, 8.596, 10.226], [4.098, 6.416, 5.283], [3.702, 2.715, 11.422], [0.769, 2.7, 5.854], [9.932, 0.999, 11.455], [2.774, 8.664, 6.253], [2.64, 6.227, 7.416], [7.629, 1.556, 9.717], [5.498, 5.743, 5.915], [0.524, 4.429, 9.632], [1.29, 6.825, 5.327], [4.812, 10.078, 5.847], [4.88, 8.414, 9.843], [6.405, 4.462, 12.712], [0.383, 8.396, 12.272], [3.708, 0.135, 10.761], [6.309, 0.128, 6.041], [5.06, 5.32, 7.422], [5.62, 8.348, 12.384], [4.76, 4.621, 12.671], [3.455, 4.675, 9.327], [6.863, 2.955, 7.484], [2.055, 2.389, 6.81], [5.161, 2.022, 9.351], [7.167, 5.688, 13.403], [10.346, 6.828, 7.668], [1.585, 2.335, 8.368], [8.13, 5.674, 8.762], [8.42, 1.119, 12.096], [7.257, 0.714, 11.057], [5.849, 1.228, 11.73], [6.619, 6.899, 5.859], [0.937, 1.534, 14.168], [10.288, 2.057, 10.31], [6.964, 6.978, 10.628], [3.594, 10.123, 8.282], [2.75, 7.057, 6.022], [1.083, 4.136, 12.245], [6.727, 4.513, 10.993], [7.046, 9.68, 10.598], [6.418, 1.572, 5.282], [9.166, 7.465, 5.427], [6.116, 2.622, 15.622], [3.431, 10.082, 6.676], [10.021, 4.987, 5.917], [7.791, 7.989, 6.142], [2.642, 0.963, 6.312], [6.151, 4.342, 5.308], [6.517, 0.387, 7.626], [1.822, 7.89, 11.622], [9.812, 10.05, 10.755], [3.592, 9.391, 9.72], [4.513, 1.509, 10.783], [9.66, 3.036, 7.837], [7.843, 5.61, 10.416], [9.029, 7.041, 8.588], [10.364, 6.546, 6.057], [6.956, 3.012, 5.851], [6.589, 1.735, 8.512], [8.534, 3.008, 5.455], [9.867, 3.431, 6.262], [0.136, 2.804, 14.805], [6.134, 8.346, 10.874], [7.341, 9.453, 5.589], [6.077, 7.293, 22.712], [8.469, 9.042, 20.705], [3.269, 0.292, 22.659], [6.936, 7.573, 13.868], [5.748, 2.043, 20.901], [9.886, 0.289, 21.19], [6.076, 0.293, 22.712], [3.22, 9.044, 20.702], [5.907, 7.604, 16.963], [10.158, 5.349, 16.822], [2.136, 7.254, 18.304], [2.832, 1.841, 18.539], [2.811, 3.756, 13.124], [7.22, 9.042, 22.289], [4.612, 7.399, 19.081], [8.338, 2.17, 18.546], [4.635, 7.293, 21.185], [0.806, 0.153, 15.059], [3.212, 8.98, 18.557], [8.992, 1.628, 16.735], [4.463, 3.863, 19.094], [5.748, 5.542, 20.9], [3.219, 2.044, 20.703], [0.827, 0.289, 22.715], [3.219, 5.546, 20.703], [9.904, 8.987, 17.067], [8.517, 3.794, 22.664], [1.105, 4.012, 16.329], [1.972, 5.54, 22.29], [6.076, 3.794, 22.714], [0.497, 9.041, 20.902], [1.14, 2.195, 17.287], [7.222, 5.542, 22.29], [1.972, 2.04, 22.29], [7.573, 4.141, 17.474], [7.221, 2.042, 22.29], [0.827, 3.791, 22.718], [3.268, 3.792, 22.658], [6.826, 9.356, 17.676], [7.384, 6.928, 18.291], [8.469, 2.044, 20.706], [8.809, 5.487, 18.443], [1.654, 7.469, 15.508], [3.269, 7.293, 22.661], [9.884, 7.29, 21.19], [4.636, 3.794, 21.186], [5.365, 10.429, 14.493], [9.586, 3.718, 19.118], [6.445, 1.947, 18.287], [3.446, 5.692, 18.626], [0.497, 5.54, 20.903], [7.506, 7.623, 15.69], [3.949, 2.207, 17.038], [9.82, 7.211, 19.032], [0.496, 2.041, 20.905], [5.56, 3.499, 17.302], [2.129, 4.397, 17.939], [1.789, 10.473, 18.203], [0.828, 7.29, 22.715], [1.973, 9.039, 22.289], [9.885, 3.79, 21.191], [2.484, 2.013, 13.943], [8.518, 7.293, 22.665], [8.518, 0.291, 22.663], [4.18, 0.318, 19.055], [8.49, 8.797, 18.524], [4.636, 0.294, 21.187], [0.086, 0.394, 17.081], [5.747, 9.043, 20.899], [9.408, 0.32, 18.958], [8.469, 5.545, 20.705], [4.724, 5.652, 16.975], [5.44, 0.408, 16.739], [1.163, 8.762, 14.239], [1.413, 6.376, 11.211], [2.726, 8.282, 12.899], [4.277, 8.874, 16.913], [4.724, 4.256, 10.553], [4.368, 8.993, 13.758], [3.35, 6.5, 15.386], [5.07, 7.406, 14.829], [0.56, 7.306, 17.114], [7.016, 3.13, 13.279], [8.264, 3.328, 15.28], [9.256, 5.337, 11.251], [2.513, 4.678, 14.897], [0.439, 1.073, 12.684], [5.94, 1.625, 13.926]]}, "structure_after_r2SCAN": {"cell_angstrom": [10.5, 10.5, 28.0], "elements": "Si Si O O Si O Si O O O O O Si O O O Si O O O O Si O O Si O O O O O Si O O O O O O Si O O Si O O O Si O O O O O O Si O Si O O O Si O Si Si O Si Si Si Si Si O Si O Si O O O O Hf O Hf O O Hf O O Hf Hf Hf O Hf Hf O Hf O O O O O O O O Hf Hf O O O Hf Hf O Hf O O O O O Hf O O Hf Hf O O O Hf O O O O O Hf O O O Hf Hf O O O O Hf Hf Hf O O O O Ca Mg O O O Mg Mg Mg O Mg O Ca O O O Mg", "tags": "1110110010101001010011110011100110001110111001110010000001111010000001102221222211111211211112222121222122122211211222111121112111222122112121211111111111111111", "positions_angstrom": [[9.557, 8.582, 11.35], [0.445, 5.041, 11.082], [9.496, 7.621, 10.026], [8.092, 8.083, 7.749], [0.254, 2.949, 9.036], [8.452, 8.384, 12.478], [3.524, 4.917, 7.775], [3.116, 3.634, 6.83], [2.31, 8.52, 10.157], [4.098, 6.416, 5.283], [3.709, 2.64, 11.339], [0.769, 2.7, 5.854], [9.972, 0.937, 11.381], [2.774, 8.664, 6.253], [2.64, 6.227, 7.416], [7.646, 1.555, 9.698], [5.498, 5.743, 5.915], [0.536, 4.434, 9.59], [1.29, 6.825, 5.327], [4.812, 10.078, 5.847], [4.916, 8.344, 9.738], [6.468, 4.388, 12.63], [0.45, 8.375, 12.212], [3.766, 0.039, 10.754], [6.309, 0.128, 6.041], [5.06, 5.32, 7.422], [5.636, 8.318, 12.291], [4.818, 4.506, 12.604], [3.452, 4.663, 9.322], [6.863, 2.955, 7.484], [2.055, 2.389, 6.81], [5.163, 1.988, 9.327], [7.217, 5.647, 13.267], [10.346, 6.828, 7.668], [1.585, 2.335, 8.368], [8.13, 5.674, 8.762], [8.465, 0.989, 12.047], [7.289, 0.653, 11.0], [5.882, 1.165, 11.681], [6.619, 6.899, 5.859], [1.08, 1.385, 14.035], [10.274, 2.065, 10.292], [7.005, 6.942, 10.611], [3.594, 10.123, 8.282], [2.75, 7.057, 6.022], [1.115, 4.06, 12.189], [6.758, 4.456, 10.911], [7.06, 9.642, 10.487], [6.418, 1.572, 5.282], [9.166, 7.465, 5.427], [6.336, 2.448, 15.474], [3.431, 10.082, 6.676], [10.021, 4.987, 5.917], [7.791, 7.989, 6.142], [2.642, 0.963, 6.312], [6.151, 4.342, 5.308], [6.517, 0.387, 7.626], [1.877, 7.833, 11.568], [9.886, 10.012, 10.633], [3.627, 9.324, 9.683], [4.534, 1.431, 10.749], [9.66, 3.036, 7.837], [7.874, 5.575, 10.404], [9.029, 7.041, 8.588], [10.364, 6.546, 6.057], [6.956, 3.012, 5.851], [6.589, 1.735, 8.512], [8.534, 3.008, 5.455], [9.867, 3.431, 6.262], [0.303, 2.664, 14.671], [6.158, 8.306, 10.793], [7.341, 9.453, 5.589], [6.294, 7.107, 22.516], [8.687, 8.856, 20.508], [3.487, 0.106, 22.463], [7.003, 7.542, 13.748], [5.966, 1.857, 20.705], [10.104, 0.103, 20.994], [6.294, 0.107, 22.516], [3.437, 8.858, 20.506], [6.06, 7.453, 16.833], [10.326, 5.182, 16.659], [2.338, 7.076, 18.145], [3.058, 1.684, 18.355], [2.864, 3.647, 13.024], [7.438, 8.856, 22.093], [4.824, 7.222, 18.875], [8.532, 2.002, 18.366], [4.852, 7.107, 20.989], [0.976, 0.006, 14.919], [3.391, 8.822, 18.38], [9.2, 1.473, 16.564], [4.642, 3.662, 18.899], [5.966, 5.356, 20.704], [3.436, 1.858, 20.507], [1.045, 0.103, 22.519], [3.436, 5.36, 20.507], [10.086, 8.819, 16.867], [8.735, 3.607, 22.468], [1.262, 3.842, 16.214], [2.19, 5.354, 22.094], [6.294, 3.608, 22.518], [0.715, 8.855, 20.706], [1.352, 2.01, 17.126], [7.439, 5.356, 22.094], [2.19, 1.854, 22.094], [7.759, 3.99, 17.29], [7.439, 1.855, 22.094], [1.044, 3.604, 22.522], [3.485, 3.606, 22.462], [7.0, 9.19, 17.551], [7.578, 6.763, 18.12], [8.686, 1.858, 20.51], [8.99, 5.312, 18.275], [1.81, 7.288, 15.38], [3.486, 7.107, 22.465], [10.102, 7.104, 20.994], [4.853, 3.607, 20.99], [5.652, 10.242, 14.372], [9.791, 3.543, 18.922], [6.641, 1.807, 18.119], [3.636, 5.516, 18.447], [0.714, 5.354, 20.707], [7.639, 7.506, 15.544], [4.14, 2.052, 16.834], [10.028, 7.031, 18.831], [0.714, 1.855, 20.709], [5.757, 3.343, 17.122], [2.294, 4.228, 17.809], [1.981, 10.294, 18.048], [1.046, 7.104, 22.519], [2.191, 8.853, 22.093], [10.102, 3.604, 20.995], [2.621, 1.86, 13.783], [8.736, 7.107, 22.469], [8.736, 0.105, 22.467], [4.395, 0.148, 18.852], [8.68, 8.615, 18.336], [4.854, 0.108, 20.991], [0.28, 0.222, 16.947], [5.965, 8.857, 20.703], [9.607, 0.14, 18.771], [8.686, 5.358, 20.509], [4.898, 5.466, 16.794], [5.66, 0.25, 16.606], [1.248, 8.611, 14.179], [1.444, 6.32, 11.202], [2.804, 8.207, 12.826], [4.443, 8.739, 16.732], [4.763, 4.185, 10.489], [4.441, 8.903, 13.74], [3.505, 6.333, 15.252], [5.18, 7.274, 14.705], [0.733, 7.126, 16.991], [7.124, 3.058, 13.149], [8.456, 3.19, 15.117], [9.287, 5.297, 11.236], [2.652, 4.519, 14.814], [0.52, 0.963, 12.57], [6.102, 1.483, 13.799]]}, "run_times": ["melt and quench of 2 cells with the learned potential PET-MAD, 64 runs (160 atoms): 2,763 to 6,867 s each on 4 vCPUs (AMD EPYC).", "r²SCAN relaxation, 128 runs (160 atoms): 96 to 1,149 s each on 16 vCPUs (AMD EPYC, Intel Xeon).", "HSE06 single point, 4 runs (160 atoms): 396 to 776 s each on 16 vCPUs (AMD EPYC, Intel Xeon)."]}